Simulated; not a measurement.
{"title": "On fluorinated α-Al₂O₃(0001), with 10.2 F per nm², one Al atom takes 3 Br in exchange for the surface's halide", "sort": "ligand exchange", "process": "A model of a step in thermal atomic layer etching. Materials and reagents are varied systematically, so this pair needn't be a known or workable etch.", "surface": "fluorinated α-Al₂O₃(0001), with 10.2 F per nm². The reacting atom is one of the top Al atoms, chosen for its bonds to F. As prepared it has 2 O and 2 F as neighbours, of which 1 F is terminal. But the starting surface here is a rebuilt form that a search found, 0.97 eV below the prepared one in r²SCAN+rVV10, in which the Al atom has moved 5.5 Å and has 3 F and 3 O as neighbours.", "notation": "Each energy is that of its equation's right side less the left, so it's negative where energy is released. What isn't in square brackets is a gas.", "series": [{"series": "On fluorides and fluorinated surfaces, a metal atom takes 3 Br in exchange for the surface's halide", "what_changes": "the surface", "here": "fluorinated α-Al₂O₃(0001), with 10.2 F per nm²"}, {"series": "On surfaces of Al₂O₃ that end in a halide, a metal atom takes 3 Br in exchange for the surface's halide", "what_changes": "the face or the site", "here": "fluorinated α-Al₂O₃(0001), with 10.2 F per nm²"}, {"series": "On fluorinated α-Al₂O₃(0001), with 10.2 F per nm², one Al atom takes 3 of an anionic ligand in exchange for the surface's halide", "what_changes": "the ligand", "here": "Br"}, {"series": "On fluorinated α-Al₂O₃(0001), with 10.2 F per nm², one Al atom takes one Br after another", "what_changes": "their number", "here": 3}, {"series": "On fluorides and fluorinated surfaces, a metal atom takes as many Br as its valence", "what_changes": "the surface", "here": "fluorinated α-Al₂O₃(0001), with 10.2 F per nm²"}], "method": {"slab": "The slab was cut from the bulk crystal, with 4 Al–O₃–Al layers, of which the lowest is held. Some of the top layer's O were each exchanged for two F, at places that were sought with the learned potential PET-MAD and ranked in r²SCAN+rVV10. Its back has the same ending, which is held too. For this record DFT relaxed all but the 42 held atoms of the slab's 154 (Al₅₆O₇₀F₂₈), in a periodic cell of 12.58 by 12.58 Å at 120° (1.37 nm²) that is 30 Å high.", "dft": "Plane-wave PAW DFT in our DFT code, with a cutoff of 570 eV (around which the plane waves fade out), the Γ point alone, Gaussian smearing of 0.02 eV and a dipole correction. Each gas is one molecule in a box, at the same cutoff. Structures were converged on r²SCAN+rVV10's own forces, to 0.03 eV/Å unless a doubt says otherwise, by our optimiser, in which a learned potential only chooses the next point. Each energy is then a single point with a search for lower electronic states, magnetic ones included. The values in HSE06-D3(BJ), rev-vdW-DF2, RPBE and ωB97M-V are such single points on r²SCAN+rVV10's structures, and not those methods' own minima or saddles. RPBE has no dispersion term, so can put a state that dispersion binds, as it does a large adsorbed molecule, far too high.", "search": "Each changed surface was searched with the potential PET-MAD-S 1.6, learned from r²SCAN without spin, with D3(BJ) added, in 432 to 672 relaxations from random starts, short hot dynamics, ligands placed anew and hops of anions. Only forms in which every ligand is whole and bonded to the reacting atom, and no other metal atom has moved by over 1.6 Å, were counted. Those counts include a deeper search, from new starts and with more moves of anions, for the starting surface, the surface with 2 Br on its Al atom and 2 F fewer, the surface with 3 Br on its Al atom and 3 F fewer and the surface without its Al atom and 3 F. The prepared surface stays the start unless DFT puts another form over 0.1 eV lower. A further search began from a form of the state before that DFT had relaxed. The vacancy was also searched without the limit on moves, which found nothing over 0.1 eV below the given form. More starts were then made from these states' forms and their relatives' (with other ligands, or more or fewer, on this slab or a like one), and most were first relaxed and ranked with a second learned potential. Such a start led DFT to the given form of [the starting surface] and [the surface without its Al atom and 3 F]. This record's counts and times leave out that ranking, and the starts that weren't kept. Molecules' shapes and spins were searched with the learned potential OrbMol-v2. DFT relaxed the lowest one or few of each, and its own lowest is given. A lower form may exist."}, "known_errors": ["This sort missed our check against the temperatures at which chlorosilanes and TiCl₄ begin to etch fluoride powders, which tests only an order. Over 17 cases, the energy of an atom's whole removal from one flat face in r²SCAN+rVV10 put 28 of 38 like pairs (74%) in the measured order, where the mark was 75% and chance gives 50%. Those cases rest on seven slabs, and no other ligand or sort of surface was tested.", "A search with twice the effort and another seed led DFT to a form of one of the changed surfaces over 0.1 eV lower in 11 of 46 repeated cases (by up to 1.33 eV). Those repeats were made without any deeper search. On halides, slabs with 1.5 to 2.1 times the atoms changed 12 cases' energies by 0.076 eV on average (2.1% of their mean size), and by at most 0.22. VASP, on the same structures and where it found the same total moments, changed 26 cases' energies by 0.035 eV on average (1.3% of their mean size), and by at most 0.18. A finer k-mesh changed 24 cases' energies by 0.007 eV on average (0.2% of their mean size), and by at most 0.08.", "With two or more ligands on the atom, one search alone can miss a far lower form. ", "Molecules and crystals passed our check of the changes between like cases, against measured or tabulated enthalpies, which include the vibrations that these energies lack. r²SCAN+rVV10's mean errors, with their shares of the enthalpies' mean size, were 0.17 eV (5%) for 19 sublimations of halides, 0.10 eV (9%) for 13 gaseous dimers and adducts, 0.31 eV (33%) for 9 gas reactions that each exchange two to four F for Cl (half of it from InF₃ alone) and 0.33 eV (35%) for 4 reactions that form gaseous acetylacetonates. In the first two groups its values mostly lie above the enthalpies. On r²SCAN+rVV10's structures the four shares were 4, 8, 50 and 52% in HSE06-D3(BJ); 11, 10, 39 and 46% in rev-vdW-DF2; 43, 42, 41 and 53% in RPBE; 4, 5, 35 and 24% in ωB97M-V.", "Energies are electronic ones, extrapolated to no smearing, with no zero-point, thermal or entropy terms and no spin–orbit coupling. They hold for this slab and coverage, and the slab's size wasn't varied for this case.", "These are differences between minima. No barrier was calculated, nor any decomposition of the ligands, and each gas is the one written molecule, though some would condense or form larger ones."], "values": [{"quantity": "energy to take up the last ligand from its acid", "definition": "[the surface with 2 Br on its Al atom and 2 F fewer] + HBr → [the surface with 3 Br on its Al atom and 3 F fewer] + HF", "eV": {"r²SCAN+rVV10": 0.71, "HSE06-D3(BJ)": 0.44, "rev-vdW-DF2": 0.64, "RPBE": 0.69, "ωB97M-V": 0.63}, "agreement": "The 4 methods with dispersion agree on the sign, and span 0.27 eV, or 38% of r²SCAN+rVV10's value. RPBE, without dispersion, has the same sign as r²SCAN+rVV10."}, {"quantity": "energy for the atom to leave with its ligands", "definition": "[the surface with 3 Br on its Al atom and 3 F fewer] → [the surface without its Al atom and 3 F] + AlBr₃", "eV": {"r²SCAN+rVV10": 3.74, "HSE06-D3(BJ)": 4.04, "rev-vdW-DF2": 3.37, "RPBE": 2.11, "ωB97M-V": 3.72}, "agreement": "The 4 methods with dispersion agree on the sign, and span 0.67 eV, or 18% of r²SCAN+rVV10's value. RPBE, without dispersion, has the same sign as r²SCAN+rVV10."}, {"quantity": "energy for the atom to leave as its plain halide", "definition": "[the starting surface] → [the surface without its Al atom and 3 F] + AlF₃", "eV": {"r²SCAN+rVV10": 4.46, "HSE06-D3(BJ)": 4.29, "rev-vdW-DF2": 3.89, "RPBE": 2.86, "ωB97M-V": 4.3}, "agreement": "The 4 methods with dispersion agree on the sign, and span 0.57 eV, or 13% of r²SCAN+rVV10's value. RPBE, without dispersion, has the same sign as r²SCAN+rVV10."}, {"quantity": "energy of the whole removal from this site", "definition": "[the starting surface] + 3 HBr → [the surface without its Al atom and 3 F] + AlBr₃ + 3 HF", "eV": {"r²SCAN+rVV10": 5.12, "HSE06-D3(BJ)": 4.68, "rev-vdW-DF2": 4.62, "RPBE": 3.45, "ωB97M-V": 4.96}, "agreement": "The 4 methods with dispersion agree on the sign, and span 0.50 eV, or 10% of r²SCAN+rVV10's value. RPBE, without dispersion, has the same sign as r²SCAN+rVV10."}, {"quantity": "dimerisation energy of the product", "definition": "2 AlBr₃ → (AlBr₃)₂", "eV": {"r²SCAN+rVV10": -1.28, "HSE06-D3(BJ)": -1.35, "rev-vdW-DF2": -1.13, "RPBE": -0.78, "ωB97M-V": -1.25}, "agreement": "The 4 methods with dispersion agree on the sign, and span 0.22 eV, or 17% of r²SCAN+rVV10's value. RPBE, without dispersion, has the same sign as r²SCAN+rVV10."}, {"quantity": "energy to take up the last ligand from another reagent", "definition": "[the surface with 2 Br on its Al atom and 2 F fewer] + SiBr₄ → [the surface with 3 Br on its Al atom and 3 F fewer] + SiFBr₃", "eV": {"r²SCAN+rVV10": 0.16, "HSE06-D3(BJ)": 0.04, "rev-vdW-DF2": 0.16, "RPBE": 0.23, "ωB97M-V": 0.09}, "agreement": "The 4 methods with dispersion agree on the sign, and span 0.12 eV, or 75% of r²SCAN+rVV10's value. RPBE, without dispersion, has the same sign as r²SCAN+rVV10."}, {"quantity": "energy of the whole removal from this site by that reagent", "definition": "[the starting surface] + 3 SiBr₄ → [the surface without its Al atom and 3 F] + AlBr₃ + 3 SiFBr₃", "eV": {"r²SCAN+rVV10": 3.48, "HSE06-D3(BJ)": 3.46, "rev-vdW-DF2": 3.18, "RPBE": 2.08, "ωB97M-V": 3.35}, "agreement": "The 4 methods with dispersion agree on the sign, and span 0.30 eV, or 9% of r²SCAN+rVV10's value. RPBE, without dispersion, has the same sign as r²SCAN+rVV10."}], "notes": ["In the search for the surface with 3 Br on its Al atom and 3 F fewer, the learned potential met a form 0.28 eV below its own lowest, in which a ligand was no longer bonded to the reacting atom, and which DFT didn't calculate. That form was passed over, so the state may be metastable.", "With 3 Br, 1 of the surface's own F has gone to a new site, and that state's energy includes this, on which the methods can differ much.", "With 3 Br, a ligand is mainly bonded to a neighbouring Al atom."], "states": {"about": "All of these are r²SCAN+rVV10's, unless a key names another method. An atom's number is its place in the cell, and a bonded neighbour is any atom within about 1.3 times the sum of the covalent radii. A slab's gap and edges are those of the whole thin slab at its k-points, surface states and underside included, so they aren't the material's own. Where a molecule has no bound empty level, its LUMO is a state of its box. The dipole is the whole cell's, and is positive where its positive end is on top. Numbers differ from state to state. Positions are those of the reacting atom, its ligands and their bonded neighbours, or of the atoms around a vacancy, with the vacuum along +z.", "each": [{"state": "the starting surface", "formula": "Al₅₆O₇₀F₂₈", "other_starts_relaxed_by_dft_lie_higher_by_eV": [0.2, 0.27, 0.4, 0.97], "bonded_neighbours_Å": {"Al144": "F136 1.73, F149 1.85, F150 1.91, O127 1.89, O125 1.92, O121 1.93"}, "bonds_that_tie_it_to_the_surface_Å": {"Al144": [1.73, 1.85, 1.89, 1.91, 1.92, 1.93]}, "bader_charges_e": {"Al144": 2.62}, "gap_eV": {"r²SCAN+rVV10": 5.84, "HSE06-D3(BJ)": 6.89}, "band_edges_from_the_vacuum_eV": {"r²SCAN+rVV10": {"highest_filled": -8.89, "lowest_empty": -3.05}, "HSE06-D3(BJ)": {"highest_filled": -9.8, "lowest_empty": -2.9}}, "dipole_e_Å": 0.89, "positions_Å": "O121 10.51 3.51 14.92; O125 9.64 1.13 14.73; O127 12.09 1.51 14.76; F136 9.49 2.67 16.96; Al144 10.77 1.96 16.04; F149 10.54 0.27 16.77; F150 12.40 2.51 16.88"}, {"state": "the surface with 2 Br on its Al atom and 2 F fewer", "formula": "Al₅₆O₇₀Br₂F₂₆", "other_starts_relaxed_by_dft_lie_higher_by_eV": [0.23, 0.41, 2.04, 2.04, 2.04], "bonded_neighbours_Å": {"Al144": "F136 1.74, O127 1.86, O121 1.90, O125 1.91, Br154 2.62, Br153 2.64"}, "bonds_that_tie_it_to_the_surface_Å": {"Al144": [1.74, 1.86, 1.9, 1.91]}, "ligands'_bonds_to_metal_atoms_Å": ["Br: Br153–Al144 2.64, Br153–Al145 2.33", "Br: Br154–Al143 2.32, Br154–Al144 2.62"], "rise_from_its_starting_place_Å": 0.02, "bader_charges_e": {"Al144": 2.56, "Br153": -0.77, "Br154": -0.78, "sum over the ligands": -1.55}, "gap_eV": {"r²SCAN+rVV10": 5.99, "HSE06-D3(BJ)": 6.94}, "dipole_e_Å": 1.09}, {"state": "the surface with 3 Br on its Al atom and 3 F fewer", "formula": "Al₅₆O₇₀Br₃F₂₅", "other_starts_relaxed_by_dft_lie_higher_by_eV": [0.32, 1.73, 3.54], "bonded_neighbours_Å": {"Al143": "O127 1.83, O121 1.91, O125 2.05, Br153 2.36, Br152 2.56, Br154 2.75"}, "bonds_that_tie_it_to_the_surface_Å": {"Al143": [1.83, 1.91, 2.05]}, "ligands'_bonds_to_metal_atoms_Å": ["Br: Br152–Al142 2.36, Br152–Al143 2.56", "Br: Br153–Al143 2.36, Br153–Al144 2.65", "Br: Br154–Al140 2.27, Br154–Al143 2.75"], "rise_from_its_starting_place_Å": 0.09, "bader_charges_e": {"Al143": 2.5, "Br152": -0.78, "Br153": -0.77, "Br154": -0.77, "sum over the ligands": -2.32}, "gap_eV": {"r²SCAN+rVV10": 5.71, "HSE06-D3(BJ)": 6.44}, "band_edges_from_the_vacuum_eV": {"r²SCAN+rVV10": {"highest_filled": -8.4, "lowest_empty": -2.69}, "HSE06-D3(BJ)": {"highest_filled": -9.01, "lowest_empty": -2.57}}, "dipole_e_Å": 0.97, "positions_Å": "O121 10.54 3.48 14.87; O125 9.67 1.17 14.83; O127 12.20 1.40 15.00; Al140 8.91 4.04 15.44; Al142 9.86 -0.57 15.33; Al143 10.95 2.10 16.13; Al144 13.87 1.27 15.90; Br152 10.37 0.06 17.55; Br153 12.66 3.04 17.46; Br154 9.15 3.52 17.64"}, {"state": "HBr", "formula": "HBr", "bonded_neighbours_Å": {"H1": "Br2 1.42"}, "bader_charges_e": {"H1": 0.13, "Br2": -0.13}}, {"state": "HF", "formula": "HF", "bonded_neighbours_Å": {"H1": "F2 0.92"}, "bader_charges_e": {"H1": 0.72, "F2": -0.72}}, {"state": "the surface without its Al atom and 3 F", "formula": "Al₅₅O₇₀F₂₅", "other_starts_relaxed_by_dft_lie_higher_by_eV": [0.55, 0.56, 0.66, 0.76, 0.76, 0.93], "bonded_neighbours_Å": {"O125": "Al143 1.69, Al119 1.81, Al106 1.92", "O127": "Al144 1.74, Al113 1.78, Al106 1.87", "O121": "Al141 1.74, Al117 1.78, Al106 1.86", "Al141": "F147 1.64, F134 1.88, O133 1.74, O121 1.74", "Al143": "O125 1.69, O120 1.70, O129 1.71", "F148": "Al144 1.64", "Al119": "O133 1.77, O125 1.81, O88 1.90, O101 1.94, O98 2.00, F136 1.81", "F136": "Al119 1.81, Al110 1.83"}, "gap_eV": {"r²SCAN+rVV10": 5.66, "HSE06-D3(BJ)": 6.65}, "dipole_e_Å": 0.97, "positions_Å": "Al119 8.04 1.61 13.92; O121 10.47 3.60 14.77; O125 9.54 1.13 14.81; O127 12.18 1.55 14.78; F136 6.96 0.37 14.67; Al141 8.96 3.99 15.53; Al143 9.84 -0.53 15.00; F148 13.44 2.67 17.14"}, {"state": "AlBr₃", "formula": "AlBr₃", "bonded_neighbours_Å": {"Al1": "Br4 2.22, Br3 2.22, Br2 2.22"}, "bader_charges_e": {"Al1": 2.34, "Br2": -0.78, "Br3": -0.78, "Br4": -0.78}, "homo_lumo_gap_eV": {"r²SCAN+rVV10": 5.58, "HSE06-D3(BJ)": 6.14}, "positions_Å": "Al1 8.40 7.67 7.59; Br2 6.44 6.99 6.78; Br3 9.19 6.76 9.46; Br4 9.55 9.24 6.53"}, {"state": "AlF₃", "formula": "AlF₃", "bonded_neighbours_Å": {"Al1": "F4 1.63, F3 1.63, F2 1.63"}, "bader_charges_e": {"Al1": 2.6, "F4": -0.87}}, {"state": "(AlBr₃)₂", "formula": "Al₂Br₆", "bonded_neighbours_Å": {"Al1": "Br4 2.23, Br3 2.23, Br7 2.43, Br2 2.43", "Al5": "Br6 2.23, Br8 2.23, Br2 2.43, Br7 2.43"}, "bader_charges_e": {"Al1": 2.37, "Al5": 2.37, "Br8": -0.78}}, {"state": "SiBr₄", "formula": "SiBr₄", "bonded_neighbours_Å": {"Si1": "Br4 2.19, Br3 2.19, Br5 2.19, Br2 2.19"}, "bader_charges_e": {"Si1": 2.72, "Br5": -0.68}}, {"state": "SiFBr₃", "formula": "SiBr₃F", "bonded_neighbours_Å": {"Si1": "F2 1.58, Br3 2.18, Br4 2.18, Br5 2.18"}, "bader_charges_e": {"Si1": 2.94, "F2": -0.86, "Br5": -0.69}}]}, "run_times": ["r²SCAN+rVV10 relaxation in our DFT code, with the learned potential PET-MAD choosing the steps, 37 runs (150 to 154 atoms): 52 to 1,063 s each on 16 vCPUs (AMD EPYC, AMD EPYC 9755, Intel Xeon, Intel Xeon 6975P-C).", "r²SCAN+rVV10 single point in our DFT code, with a search for lower electronic states, 35 runs (150 to 154 atoms): 54 to 304 s each on 16 vCPUs (AMD EPYC, AMD EPYC 9755, Intel Xeon, Intel Xeon 6975P-C).", "search for low forms with the learned potential PET-MAD and D3(BJ), 15 runs (150 to 154 atoms): 702 to 7,473 s each on 16 vCPUs (AMD EPYC, Intel Xeon).", "search for low forms with the learned potential PET-MAD and D3(BJ), 2 runs (154 atoms): 2,964 to 3,187 s each on 32 vCPUs (AMD EPYC, Intel Xeon).", "rev-vdW-DF2 single point in our DFT code, with a search for lower electronic states, 5 runs (150 to 154 atoms): 54 to 110 s each on 16 vCPUs (AMD EPYC, AMD EPYC 9755).", "RPBE single point in our DFT code, with a search for lower electronic states, 5 runs (150 to 154 atoms): 62 to 124 s each on 16 vCPUs (AMD EPYC 9755, Intel Xeon).", "HSE06-D3(BJ) single point in our DFT code, with a search for lower electronic states, 5 runs (150 to 154 atoms): 13 to 21 s each on one H100.", "ωB97M-V single point in our DFT code, with a search for lower electronic states, 5 runs (150 to 154 atoms): 28 to 36 s each on one H100.", "search for a molecule's low forms with the learned potential OrbMol-v2, 7 runs (2 to 7 atoms): 9 to 25 s each on 8 vCPUs (AMD EPYC, Intel Xeon).", "r²SCAN+rVV10 relaxation of a molecule in our DFT code, with the learned potential OrbMol-v2 choosing the steps, 7 runs (2 to 8 atoms): 12 to 18 s each on 16 vCPUs (AMD EPYC).", "r²SCAN+rVV10 single point of a molecule in our DFT code, with a search for lower electronic states, 6 runs (2 to 5 atoms): 29 to 37 s each on 8 vCPUs (AMD EPYC).", "rev-vdW-DF2 single point of a molecule in our DFT code, with a search for lower electronic states, 6 runs (2 to 5 atoms): 18 to 25 s each on 8 vCPUs (AMD EPYC).", "RPBE single point of a molecule in our DFT code, with a search for lower electronic states, 6 runs (2 to 5 atoms): 9 to 13 s each on 8 vCPUs (AMD EPYC).", "HSE06-D3(BJ) single point of a molecule in our DFT code, with a search for lower electronic states, 3 runs (2 to 4 atoms): 19 to 21 s each on 8 vCPUs (AMD EPYC).", "ωB97M-V single point of a molecule in our DFT code, with a search for lower electronic states, 3 runs (2 to 4 atoms): 59 to 66 s each on 8 vCPUs (AMD EPYC).", "HSE06-D3(BJ) single point of a molecule in our DFT code, with a search for lower electronic states (4 atoms): 9 s on one H100.", "ωB97M-V single point of a molecule in our DFT code, with a search for lower electronic states, 3 runs (4 to 8 atoms): 15 to 20 s each on one H200.", "r²SCAN+rVV10 single point of a molecule in our DFT code, with a search for lower electronic states (8 atoms): 24 s on 16 vCPUs (AMD EPYC).", "rev-vdW-DF2 single point of a molecule in our DFT code, with a search for lower electronic states (8 atoms): 16 s on 16 vCPUs (AMD EPYC).", "RPBE single point of a molecule in our DFT code, with a search for lower electronic states (8 atoms): 9 s on 16 vCPUs (AMD EPYC).", "HSE06-D3(BJ) single point of a molecule in our DFT code, with a search for lower electronic states, 3 runs (5 to 8 atoms): 11 to 13 s each on one H200.", "ωB97M-V single point of a molecule in our DFT code, with a search for lower electronic states (5 atoms): 17 s on one H100."]}